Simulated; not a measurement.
{"formula": "C4H8Cl2GeO2", "space_group": "C2/c", "property": "Seebeck coefficient against doping and temperature", "of": {"carriers": "holes"}, "method": {"name": "Boltzmann equation at a constant relaxation time, on HSE06's bands with spin–orbit coupling, as our own script fitted them to its levels and r²SCAN's", "program": "The DFT code and BoltzTraP2 26.3.1", "known_error": "In our only tests with gaps over 1 eV in r²SCAN, on three oxides and TiCoSb, whose gaps reach 2.2 eV, it fell short of all 14 measured coefficients, typically by a third. Our checks add no k-points between the lines that a note describes, so a value can occasionally be off by several times what they show, above all where many bands cross near an edge, as in a supercell."}, "notes": ["Each mass is that of one parabolic band with as many holes and the same conductivity or Seebeck coefficient.", "The values without an axis are for grains of all orientations side by side. In so low a symmetry the axes are the conductivity's principal ones, which are found anew at each doping and temperature.", "While one sign of carrier conducts, the coefficient depends on how the relaxation time changes with energy, and not on its length. The second set of values has scattering in proportion to the density of states, which in doped crystals missed measurements by more, nearly always falling short, and sometimes had the wrong sign.", "The highest power factor is sought among the dopings of 10¹⁷ to 10²¹ per cm³ that give the coefficient the carriers' own sign, and leave the Fermi level within 0.5 eV of the gap.", "Doping only moves the Fermi level in the static crystal's bands, which is crude at 10²¹ per cm³. Phonon drag and polarons are left out, and whether the crystal can be so doped or so heated isn't calculated.", "The remaining notes are on the crystal's structure and ground state.", "The gap in r²SCAN+rVV10 is typically 20 to 30% too narrow, by our tests."], "values": {"net_doping_per_cm3": [1e+18, 1e+19, 1e+20, 1e+21], "seebeck_coefficient_microvolt_per_K": {"300 K": [679, 481, 287, 116], "600 K": [757, 558, 361, 167], "900 K": [784, 586, 387, 187]}, "seebeck_coefficient_with_scattering_by_density_of_states_microvolt_per_K": {"300 K": [613, 415, 222, 70], "600 K": [712, 514, 318, 139], "900 K": [767, 569, 372, 183]}, "seebeck_coefficient_by_axis_microvolt_per_K": {"best conducting": {"300 K": [null, 493, 298, 126], "600 K": [768, 569, 371, 176], "900 K": [792, 594, 395, 194]}, "second": {"300 K": [671, 473, 279, 108], "600 K": [745, 546, 349, 154], "900 K": [773, 575, 376, 177]}, "third": {"300 K": [636, 438, 243, 74], "600 K": [716, 518, 320, 131], "900 K": [752, 554, 355, 158]}}, "conductivity_over_relaxation_time_1e18_per_ohm_m_s": {"300 K": [0.012, 0.12, 1.2, 10], "600 K": [0.0092, 0.092, 0.91, 8.2], "900 K": [0.0074, 0.074, 0.73, 6.7]}, "conductivity_over_relaxation_time_by_axis_1e18_per_ohm_m_s": {"best conducting": {"300 K": [null, 0.19, 1.9, 18], "600 K": [0.016, 0.16, 1.6, 15], "900 K": [0.014, 0.14, 1.4, 13]}, "second": {"300 K": [0.013, 0.13, 1.3, 11], "600 K": [0.0094, 0.094, 0.93, 8.1], "900 K": [0.0072, 0.072, 0.71, 6.3]}, "third": {"300 K": [0.003, 0.03, 0.28, 1.7], "600 K": [0.0017, 0.016, 0.16, 1.2], "900 K": [0.0011, 0.011, 0.11, 0.91]}}, "fermi_level_below_the_valence_band_top_eV": {"300 K": [-0.14, -0.08, -0.02, 0.07], "600 K": [-0.34, -0.22, -0.1, 0.04], "900 K": [-0.56, -0.38, -0.2, -0.01]}, "conductivity_mass_in_electron_masses": {"300 K": [2.4, 2.4, 2.4, 2.8], "600 K": [3.1, 3.1, 3.1, 3.4], "900 K": [3.8, 3.8, 3.9, 4.2]}, "seebeck_mass_in_electron_masses": {"300 K": [4.2, 4.2, 4.3, 4.3], "600 K": [3.8, 3.8, 3.8, 3.6], "900 K": [3.2, 3.2, 3.1, 2.9]}, "highest_power_factor_over_relaxation_time_1e10_W_per_m_K2_s": {"300 K": 15, "600 K": 23, "900 K": 24}, "doping_at_that_power_factor_per_cm3": {"300 K": 6e+20, "600 K": 8e+20, "900 K": 9e+20}, "seebeck_coefficient_at_that_power_factor_microvolt_per_K": {"300 K": 150, "600 K": 183, "900 K": 194}, "gap_of_these_bands_eV": 5.21}, "structure": {"cell": {"a": 7.521, "b": 11.63, "c": 8.576, "beta": 96.42}, "sites": [["Ge", "4e", 0, 0.0234, 0.25], ["H", "8f", 0.1211, 0.3599, 0.9066], ["H", "8f", 0.1205, 0.4313, 0.4075], ["H", "8f", 0.1636, 0.2899, 0.7294], ["H", "8f", 0.1636, 0.3603, 0.2314], ["C", "8f", 0.0984, 0.3631, 0.7784], ["C", "8f", 0.0984, 0.434, 0.2791], ["O", "8f", 0.1817, 0.4645, 0.7239], ["Cl", "8f", 0.0173, 0.1592, 0.4465]], "relaxed_in": "r²SCAN+rVV10", "starting_structure": "a measured one from the Crystallography Open Database"}, "ground_state": {"method": "r²SCAN+rVV10", "program": "dft", "energy_above_hull_meV_per_atom": 179, "magnetic_order": "none"}, "notes_on_the_results": {"notes": ["The bands are r²SCAN's, corrected by a fit to HSE06's own levels at 36 k-points. Near the edges the fit misses a point that is left out of it by about 3 meV, on average.", "The bands have a gap of 5.21 eV.", "Within 0.3 eV of their top, the valence bands have maxima at the zone-boundary point k = (0, 1, 0.5) (one valley, shared by 2 bands). Here k is in the reciprocal axes of the conventional cell. Valleys with a barrier of under 15 meV between them count as one. Where two bands cross, the interpolation can make the crossing look like a valley.", "The sums count the calculated bands' states within 1.2 eV of the band edges, with BoltzTraP2's limit on the Fermi function's argument (fd._FD_XMAX) set to 60. For the second set, our script finds the mean squared velocity at each energy in bins of 0.005 meV, on up to eight randomly shifted k-meshes.", "BoltzTraP2 interpolated the bands from 601 k-points that symmetry leaves distinct, and misses further points near the edges by about 1 meV. The crystal's lattice planes lie up to 8.5 Å apart, so each k-point near a band edge was put on a line of 12 across the zone, at right angles to those planes. As a check, the sums were repeated with lines of half as many, and with a Fourier series that is smoother from one line to the next, each time with other random shifts. That changes the given tables of Seebeck coefficients and conductivities by 5% or less, with a coefficient's size taken as at least 86 μV/K and at most 500. Any that it changes by over 5%, or doesn't give, is null, as is an axis's coefficient wherever its conductivity is. So is any mass or power factor that rests on one, or itself changes by over 10%, or whose best doping isn't settled."]}, "run_times": {"this_property": ["r²SCAN single point (34 atoms, 24 k-points): 12 s on 4 vCPUs (AMD EPYC).", "r²SCAN single point (34 atoms, 135 k-points): 14 s on 16 vCPUs (AMD EPYC).", "r²SCAN single point with band energies, 4 runs (34 atoms, 24 k-points): from 8 s (bands at 49 k-points) to 15 s (bands at 78 k-points) on 16 vCPUs (AMD EPYC), summing to 41 s.", "r²SCAN+SOC single point with band energies, 5 runs (34 atoms, 24 k-points): from 15 s (bands at 6 k-points) to 70 s (bands at 114 k-points) on 16 vCPUs (AMD EPYC), summing to 3.3 min.", "Gaussian-process model of a hybrid's correction to the bands, 3 runs: 1 s each on 4 vCPUs (Intel Xeon), summing to 3 s.", "HSE06+SOC single point with band energies, 2 runs (34 atoms, 12 k-points, light settings): 2.1 min (bands at 12 k-points) and 2.8 min (bands at 18 k-points) on 16 vCPUs (AMD EPYC).", "r²SCAN+SOC single point with band energies, 4 runs (34 atoms, 24 k-points): from 71 s to 2.0 min (both of those: bands at 96 k-points) on 16 vCPUs (Intel Xeon), summing to 6.2 min.", "BoltzTraP2, band interpolation and Boltzmann transport, 3 runs (34 atoms, 9 bands): from 14 s (304 irreducible k-points) to 21 s (601 irreducible k-points) on 4 vCPUs (AMD EPYC), summing to 51 s.", "BoltzTraP2, band interpolation and search for valleys (34 atoms, 9 bands, 224 irreducible k-points): 4 s on 4 vCPUs (AMD EPYC).", "Together these used 4.1 vCPU-hours."]}}